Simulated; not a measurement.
{"formula": "C14H13AgBF4N5", "space_group": "P-1", "property": "surface energy and band edges", "of": {"face": "(1 0 0)", "terminations": ["F (out of NF), with H (out of C2H2) at 1.00 Å, BF (out of HNBF) at 1.21 Å and HF at 1.52 Å beneath it as cut", "HN (out of HNBF), with C2H (out of C2H2) at 0.17 Å, CH at 0.46 Å, C2H at 0.64 Å, CH at 0.86 Å, N (out of NF) at 1.17 Å and NF at 1.32 Å beneath it as cut"]}, "method": {"name": "r²SCAN+rVV10 on a slab", "program": "dft"}, "notes": ["The cut isn't flat, but goes round some atoms.", "The cut breaks 0.9 Ag–N (2.14 Å) bonds per nm², for the two new faces together.", "The slab's two sides differ, so its energy and stress are their means, and any pair of numbers is in the order of the terminations.", "The slab is bare and stoichiometric. A learned potential (PET-OMat) chose its cut and starting positions, from which r²SCAN+rVV10 relaxed it, with its middle held.", "The remaining notes are on the crystal's structure and ground state.", "r²SCAN+rVV10 puts Cu's and Ag's filled d levels too high, so such a compound's gap is typically 0.6 to 1.1 eV too narrow, and can close."], "caution": "Some of these results are doubtful; see the notes after them.", "structure": {"cell": {"a": 7.238, "b": 9.537, "c": 11.893, "alpha": 74.94, "beta": 75.02, "gamma": 84.24}, "sites": [["Ag", "2i", 0.2096, 0.4817, 0.4755], ["B", "2i", 0.3135, 0.0918, 0.7938], ["C", "2i", 0.0585, 0.3456, 0.0913], ["C", "2i", 0.0947, 0.2878, 0.2094], ["C", "2i", 0.1192, 0.1388, 0.2549], ["C", "2i", 0.1066, 0.3801, 0.2809], ["C", "2i", 0.1455, 0.0886, 0.3701], ["C", "2i", 0.1507, 0.1869, 0.4366], ["C", "2i", 0.2042, 0.7673, 0.2112], ["C", "2i", 0.234, 0.8316, 0.0842], ["C", "2i", 0.3403, 0.7336, 0.5468], ["C", "2i", 0.3565, 0.5144, 0.6847], ["C", "2i", 0.3832, 0.8095, 0.6213], ["C", "2i", 0.4049, 0.5825, 0.7632], ["C", "2i", 0.4148, 0.7339, 0.7312], ["C", "2i", 0.4391, 0.4932, 0.8751], ["N", "2i", 0.0154, 0.4817, 0.057], ["N", "2i", 0.1351, 0.3314, 0.391], ["N", "2i", 0.1801, 0.716, 0.313], ["N", "2i", 0.3231, 0.5889, 0.5792], ["N", "2i", 0.488, 0.5511, 0.9491], ["H", "2i", 0.0676, 0.2716, 0.0335], ["H", "2i", 0.1135, 0.0642, 0.2014], ["H", "2i", 0.0933, 0.4967, 0.2475], ["H", "2i", 0.1022, 0.8875, 0.0654], ["H", "2i", 0.1625, -0.0265, 0.4077], ["H", "2i", 0.1709, 0.1535, 0.5271], ["H", "2i", 0.2757, 0.7475, 0.0342], ["H", "2i", 0.3194, 0.7867, 0.4585], ["H", "2i", 0.3419, 0.3976, 0.7077], ["H", "2i", 0.3483, 0.909, 0.0561], ["H", "2i", 0.3909, 0.9269, 0.5939], ["H", "2i", 0.4202, 0.3764, 0.895], ["H", "2i", 0.448, 0.7906, 0.7911], ["F", "2i", 0.1711, -0.0113, 0.8307], ["F", "2i", 0.2699, 0.1887, 0.8688], ["F", "2i", 0.3211, 0.1694, 0.6745], ["F", "2i", 0.491, 0.0214, 0.8007]], "relaxed_in": "r²SCAN+rVV10", "starting_structure": "a measured one from the Crystallography Open Database", "slab": {"atoms": 228, "thickness_A": 21.0, "surface_cell": {"a": 9.54, "b": 11.89, "gamma": 74.9}}}, "values": {"mean_surface_energy_J_per_m2": null, "ionisation_energy_eV": null, "electron_affinity_eV": null}, "ground_state": {"method": "r²SCAN+rVV10", "program": "dft", "energy_above_hull_meV_per_atom": 271, "magnetic_order": "none"}, "notes_on_the_results": {"notes": ["More than 3.5 Å below the face, neighbouring atoms move 0.7 Å against each other as the slab relaxes, so it may no longer be a piece of this crystal. So its figures are unreliable, and none is given as a value.", "The remaining notes are on the crystal's structure and ground state.", "Its volume ends 6% smaller than in the measured structure from which it began. The calculation leaves out thermal and zero-point expansion."], "on_the_method": {"known_error": "None applies, since it gives no value."}}, "run_times": {"this_property": ["The learned potential PET-OMat, first guess at the structure, which DFT may not use (76 atoms): 23 s on 4 vCPUs (Intel Xeon).", "The learned potential PET-OMat, screening and relaxations of candidate slabs, 6 runs: from 9 s (at most 128 atoms) to 21 min (at most 200 atoms, 10 faces) on 16 vCPUs, summing to 39 min.", "r²SCAN+rVV10 relaxation in a fixed cell, 6 runs (cell with vacuum): from 3.2 min (152 atoms, 6 k-points, 17 steps) to 9.1 min (228 atoms, 4 k-points, 15 steps) on 16 vCPUs, summing to 32 min.", "r²SCAN+rVV10 single point, 15 runs: from 8 s (76 atoms, 18 k-points) to 5.8 min (228 atoms, 30 k-points, cell with vacuum) on 16 vCPUs, summing to 18 min.", "r²SCAN+rVV10 single point with band energies, 5 runs: from 11 s (76 atoms, 12 k-points, bands at 1 k-point) to 4.4 min (228 atoms, 6 k-points, bands at 17 k-points, cell with vacuum) on 16 vCPUs, summing to 8.5 min.", "HSE06 single point with band energies (76 atoms, 12 k-points, bands at 3 k-points): 55 s on 32 vCPUs (Intel Xeon).", "HSE06 single point, 2 runs (152 atoms, 4 k-points, cell with vacuum): 3.0 to 3.5 min each on 16 vCPUs (Intel Xeon).", "Together these used 28 vCPU-hours.", "These runs were for 4 cuts of its faces together."]}}